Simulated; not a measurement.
{"formula": "Ta4Ir5Sb5", "space_group": "I-4", "property": "infrared spectrum", "method": {"name": "r²SCAN, from the harmonic vibrations at Γ and the Born charges", "program": "dft", "known_error": "In our tests of r²SCAN on 200 measured infrared and Raman lines of 41 crystals, half of the frequencies were within 1.6% and nine in ten within 7%, soft ones worst, but no intensity was compared with a measurement."}, "notes": ["By symmetry, the optical modes are 9A, seen in Raman spectra alone; and 10B + 10E, seen in both Raman and infrared spectra.", "Only a few kinds of bond are examined in naming a mode's motion, so it may also stretch others.", "The lines are at their harmonic, transverse frequencies. Stability away from Γ wasn't calculated. Intensities are areas, averaged over directions and for a mole of the formula as it's written. A relative one has the largest as 100, and is null where symmetry forbids the line. Brackets give the direction of the field that is absorbed. Only the main shares of the kinetic energy are given.", "The values leave out spin–orbit coupling."], "caution": "The crystal's structure or ground state is in some doubt; see the notes after the results.", "structure": {"cell": {"a": 9.732, "c": 6.221}, "sites": [["Ta", "8g", 0.0974, 0.1983, 0.2538], ["Ir", "2a", 0, 0, 0], ["Ir", "8g", 0.1089, 0.715, 0.4758], ["Sb", "2c", 0, 0.5, 0.25], ["Sb", "8g", 0.089, 0.2185, 0.7572]], "relaxed_in": "r²SCAN", "starting_structure": "a calculated one from the Open Quantum Materials Database"}, "values": {"infrared_active_lines": 20, "strongest_line_cm-1": 188, "its_intensity_km_per_mol": 1468, "total_intensity_km_per_mol": 3865, "highest_polar_longitudinal_frequency_cm-1": 232, "lines": [{"frequency_cm-1": 91, "symmetry": "B (∥ c)", "relative_intensity": 0, "raman_active": true, "kinetic_energy": "Ir 48%, Sb 37%"}, {"frequency_cm-1": 100, "symmetry": "A", "relative_intensity": null, "raman_active": true, "kinetic_energy": "Ir 65%, Sb 17%, Ta 17%"}, {"frequency_cm-1": 105, "symmetry": "E (⊥ c)", "relative_intensity": 1, "raman_active": true, "kinetic_energy": "Ir 64%, Sb 31%"}, {"frequency_cm-1": 112, "symmetry": "A", "relative_intensity": null, "raman_active": true, "kinetic_energy": "Ta 35%, Sb 34%, Ir 30%"}, {"frequency_cm-1": 112, "symmetry": "B (∥ c)", "relative_intensity": 0, "raman_active": true, "kinetic_energy": "Sb 70%, Ir 24%"}, {"frequency_cm-1": 114, "symmetry": "E (⊥ c)", "relative_intensity": 0, "raman_active": true, "kinetic_energy": "Ta 36%, Ir 35%, Sb 29%"}, {"frequency_cm-1": 114, "symmetry": "A", "relative_intensity": null, "raman_active": true, "kinetic_energy": "Sb 50%, Ta 31%, Ir 19%"}, {"frequency_cm-1": 129, "symmetry": "B (∥ c)", "relative_intensity": 0, "raman_active": true, "kinetic_energy": "Ta 53%, Sb 33%"}, {"frequency_cm-1": 131, "symmetry": "E (⊥ c)", "relative_intensity": 0, "raman_active": true, "kinetic_energy": "Sb 52%, Ta 37%"}, {"frequency_cm-1": 132, "symmetry": "B (∥ c)", "relative_intensity": 0, "raman_active": true, "kinetic_energy": "Ir 48%, Sb 38%"}, {"frequency_cm-1": 136, "symmetry": "A", "relative_intensity": null, "raman_active": true, "kinetic_energy": "Ir 76%"}, {"frequency_cm-1": 145, "symmetry": "E (⊥ c)", "relative_intensity": 0, "raman_active": true, "kinetic_energy": "Ta 44%, Ir 38%, Sb 18%"}, {"frequency_cm-1": 153, "symmetry": "B (∥ c)", "relative_intensity": 0, "raman_active": true, "kinetic_energy": "Ir 48%, Sb 33%, Ta 20%"}, {"frequency_cm-1": 153, "symmetry": "A", "relative_intensity": null, "raman_active": true, "kinetic_energy": "Ta 59%, Sb 30%"}, {"frequency_cm-1": 153, "symmetry": "E (⊥ c)", "relative_intensity": 0, "raman_active": true, "kinetic_energy": "Ir 40%, Ta 33%, Sb 27%"}, {"frequency_cm-1": 164, "symmetry": "B (∥ c)", "relative_intensity": 2, "raman_active": true, "kinetic_energy": "Ta 74%, Ir 20%"}, {"frequency_cm-1": 166, "symmetry": "E (⊥ c)", "relative_intensity": 11, "raman_active": true, "kinetic_energy": "Ir 45%, Ta 29%, Sb 26%"}, {"frequency_cm-1": 169, "symmetry": "A", "relative_intensity": null, "raman_active": true, "kinetic_energy": "Ta 75%, Ir 21%"}, {"frequency_cm-1": 180, "symmetry": "A", "relative_intensity": null, "raman_active": true, "kinetic_energy": "Sb 45%, Ta 28%, Ir 27%", "motion": "stretches Ir–Sb"}, {"frequency_cm-1": 181, "symmetry": "B (∥ c)", "relative_intensity": 29, "raman_active": true, "kinetic_energy": "Ir 62%, Ta 20%, Sb 19%", "motion": "stretches Ir–Sb"}, {"frequency_cm-1": 188, "symmetry": "B (∥ c)", "relative_intensity": 12, "raman_active": true, "kinetic_energy": "Ir 43%, Ta 32%, Sb 25%", "motion": "stretches Ir–Sb"}, {"frequency_cm-1": 188, "symmetry": "E (⊥ c)", "relative_intensity": 100, "raman_active": true, "kinetic_energy": "Ir 43%, Sb 36%, Ta 21%", "motion": "stretches Ir–Sb"}, {"frequency_cm-1": 200, "symmetry": "E (⊥ c)", "relative_intensity": 0, "raman_active": true, "kinetic_energy": "Sb 48%, Ir 28%, Ta 24%", "motion": "stretches Ir–Sb"}, {"frequency_cm-1": 208, "symmetry": "B (∥ c)", "relative_intensity": 42, "raman_active": true, "kinetic_energy": "Sb 54%, Ir 45%", "motion": "stretches Ir–Sb"}, {"frequency_cm-1": 210, "symmetry": "E (⊥ c)", "relative_intensity": 58, "raman_active": true, "kinetic_energy": "Sb 48%, Ir 39%", "motion": "stretches Ir–Sb"}, {"frequency_cm-1": 213, "symmetry": "A", "relative_intensity": null, "raman_active": true, "kinetic_energy": "Sb 44%, Ir 30%, Ta 26%", "motion": "stretches Ir–Sb"}, {"frequency_cm-1": 217, "symmetry": "B (∥ c)", "relative_intensity": 0, "raman_active": true, "kinetic_energy": "Sb 59%, Ta 33%"}, {"frequency_cm-1": 219, "symmetry": "E (⊥ c)", "relative_intensity": 4, "raman_active": true, "kinetic_energy": "Sb 59%, Ta 26%", "motion": "stretches Ir–Sb"}, {"frequency_cm-1": 220, "symmetry": "A", "relative_intensity": null, "raman_active": true, "kinetic_energy": "Sb 60%, Ir 21%, Ta 19%", "motion": "stretches Ir–Sb"}]}, "ground_state": {"method": "r²SCAN", "program": "dft", "energy_above_hull_meV_per_atom": 0, "magnetic_order": "none"}, "notes_on_the_results": {"notes": ["The Born charges, as means over directions and each element's atoms, are 3.84 for Ta, −5.40 for Ir and 2.33 for Sb.", "The remaining notes are on the crystal's structure and ground state.", "Without spin–orbit coupling, a narrow gap in r²SCAN of a compound of Sb, Te, Hg or Tl can be too wide as well as too narrow."]}, "run_times": {"this_property": ["r²SCAN DFPT Γ-point phonons, permittivity and Born charges with their ground state (14 atoms, 48 k-points, further k-points of its own for the field's response): 42 s on 16 vCPUs (AMD EPYC)."]}}